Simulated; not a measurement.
{"formula": "SrV4O10", "space_group": "P-1", "property": "refractive index and optical absorption", "method": {"name": "r²SCAN+U by independent particles, moved to HSE06's gap, without excitons, local fields, phonons or spin–orbit coupling", "program": "dft", "known_error": "We have no test on magnets, and in our tests on 54 other crystals with direct gaps over 1.2 eV, it missed the refractive index measured below the gap by 3% on average."}, "notes": ["The onsets share the error of HSE06's gap. In our tests on seven magnetic oxides of Ti or V, HSE06's gap was 0.9 to 2.2 eV wider than the measured one.", "Coordinates of k are in the reciprocal axes of the conventional cell.", "The remaining notes are on the crystal's structure and ground state.", "r²SCAN+U can choose the wrong magnetic order, or give one to a crystal that really has none.", "A U can give moments to a compound with one d electron that really has none, as it does the metal SrVO₃, and VO₂, whose ions really pair."], "caution": "Some of these results are doubtful; see the notes after them.", "values": {"refractive_index_at_long_wavelengths": 2.23, "electronic_permittivity": 4.96, "refractive_index_at_589_nm": 2.43, "refractive_index_at_589_nm_by_polarisation": {"at 6° from c": 2.26, "at 6° from b": 2.27, "perpendicular to the bc plane": 2.72}, "birefringence_at_long_wavelengths": 0.213, "birefringence_at_589_nm": 0.459, "abbe_number": null, "onset_of_direct_absorption_at_1_per_μm_eV": 2.53, "onset_above_band_gap_eV": 0.02, "onset_of_direct_absorption_at_10_per_μm_eV": 2.56, "direct_absorption_at_589_nm_per_μm": 0, "efficiency_of_an_ideal_solar_cell_0.5_μm_thick_by_direct_absorption_percent": 11.8}, "structure": {"cell": {"a": 6.156, "b": 7.34, "c": 8.948, "alpha": 89.87, "beta": 87.73, "gamma": 72.61}, "sites": [["Sr", "2i", 0.1813, 0.2065, 0.0157], ["V", "2i", 0.1188, 0.9655, 0.661], ["V", "2i", 0.1334, 0.471, 0.6604], ["V", "2i", 0.4579, 0.3808, 0.3394], ["V", "2i", 0.4737, 0.8871, 0.336], ["O", "2i", 0.0751, 0.4939, 0.8424], ["O", "2i", 0.0836, 0.9643, 0.8448], ["O", "2i", 0.1563, 0.9655, 0.397], ["O", "2i", 0.1743, 0.4531, 0.4094], ["O", "2i", 0.198, 0.1935, 0.646], ["O", "2i", 0.2044, 0.7052, 0.6292], ["O", "2i", 0.4344, 0.3631, 0.1625], ["O", "2i", 0.4506, 0.9186, 0.1544], ["O", "2i", 0.4697, 0.8777, 0.6019], ["O", "2i", 0.4703, 0.3875, 0.6326]], "relaxed_in": "r²SCAN+U (U = 1 eV on V)", "starting_structure": "a calculated one from the Materials Project"}, "ground_state": {"method": "r²SCAN+U", "program": "dft", "energy_above_hull_meV_per_atom": 0, "magnetic_order": "ferromagnetic", "kind_of_order_is_decided_in_this_method": false}, "notes_on_the_results": {"notes": ["Every transition is moved up by 1.29 eV, which makes the least direct gap 2.53 eV, as in HSE06. That is also its band gap, to within 0.02 eV.", "The transition across r²SCAN+U's least direct gap, at a point near k = (0.11, −0.07, 0.35), is weak: its Kane energy 2|p|²/m is 0.15 eV, as a mean over polarisations. That is summed over the 2 transitions within about 0.03 eV of the lowest. The first transition at that point whose mean Kane energy is 1 eV or more lies 2.97 eV higher. But absorption is strong just above that gap, so the transition across the least direct gap doesn't describe the edge.", "Some polarisation reaches 1 per μm at 2.53 eV, and at 2.94 eV all of them do, a spread of 0.40 eV.", "Up to 10 eV, the mean ε₂, smoothed, has peaks of 3.1 at 2.9 eV, 5.7 at 5.5 eV and 6.3 at 8.1 eV.", "The mean index rises by 0.5850 from 656 to 486 nm, for an Abbe number of 2.4, which doesn't count, since the crystal absorbs at or near those wavelengths.", "Sunlight (AM1.5G) offers 6.0 mA/cm² above the band gap of 2.52 eV, of which a film 500 nm thick on a mirror, with no reflection at its front, absorbs 5.8. With only the radiative loss of a perfect absorber with that gap, a film's efficiency would be 11.8%. That is as uncertain as the absorption near the edge.", "The shift exceeds the gap that it corrects, so the strength of the absorption near the edge is uncertain. Where that absorption is strong, the index is uncertain too, even at long wavelengths. In a magnet one shift for all transitions is crude, and those within an ion's own shell, which colour many such crystals, are missing.", "The remaining notes are on the crystal's structure and ground state.", "The magnetic order is undecided, since the lowest states are too close to rank with confidence."]}, "run_times": {"this_property": ["HSE06 single point with band energies (30 atoms, 24 k-points, bands at 2 k-points, spin-polarised): 9.2 min on 16 vCPUs (AMD EPYC).", "r²SCAN+U single point with independent-particle optics, 2 runs (30 atoms, 120 k-points, spin-polarised): 3.5 min (1 k-point for the optics, 88 empty bands) and 91 min (135 empty bands) on 16 vCPUs (AMD EPYC).", "Together these used 28 vCPU-hours."]}}